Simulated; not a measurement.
{"formula": "Fe3Cr2Sn(PO4)6", "space_group": "P1", "property": "Mössbauer parameters", "of": {"nucleus": "119Sn"}, "method": {"name": "r²SCAN", "program": "dft", "known_error": "In our tests its isomer shifts missed 27 measured ones by 0.12 mm/s on average, and its splittings were typically a quarter off, and too large for tin(II)."}, "notes": ["The parameters are for atoms at rest. Velocities are for the γ ray of 23.87 keV. They are calculated without the U, on the structure and in the magnetic order that r²SCAN+U gave. The splitting has the sign of eQVzz, for the excited level's tabulated quadrupole moment Q of −132 mb (Stone, IAEA, INDC(NDS)-0833, 2021).", "The hyperfine field rests on the calculated magnetic order, leaves out its orbital and dipolar parts, and isn't given as a value. At Sb in Pd₂MnSb it was 15% too large (Phys. Rev. C 13, OSTI 7362589).", "The isomer shift is against CaSnO₃ or SnO₂, from the density at the nucleus by a straight line that is fitted to the measured shifts of 27 sites. How well it ranks similar crystals hasn't been tested.", "Spin–orbit coupling is left out, which can move the gradients at and beside Sn. In our tests it moved some heavy elements' by next to nothing, and Bi's in Bi₂Se₃ by over half.", "The gradients are those of the magnetic state, whose order, uneven filling of the orbitals or slight distortion can give a site a gradient or an asymmetry that the structure's symmetry forbids.", "The remaining notes are on the crystal's structure and ground state.", "r²SCAN+U can choose the wrong magnetic order, or give one to a crystal that really has none.", "With a U, an order of the d orbitals can distort a crystal far more than it really does."], "caution": "The crystal's structure or ground state is in some doubt; see the notes after the results.", "values": {"sites": {"Sn": {"isomer_shift_mm_per_s": -0.23, "quadrupole_splitting_mm_per_s": -0.33, "Vzz_1e21_V_per_m2": 3.85, "asymmetry": 0.48, "Vzz_axis": "at 42° to its shortest bond (to O)", "contact_hyperfine_field_T": null}}}, "structure": {"cell": {"a": 8.366, "b": 8.449, "c": 8.542, "alpha": 60.73, "beta": 61.06, "gamma": 61.51}, "sites": [["Fe", "1a", 0, 0, 0], ["Fe", "1a", 0.2129, 0.2087, 0.2015], ["Fe", "1a", 0.5011, 0.5004, 0.5025], ["Cr", "1a", 0.3566, 0.3545, 0.3518], ["Cr", "1a", 0.8595, 0.8584, 0.8578], ["Sn", "1a", 0.7157, 0.7125, 0.7069], ["P", "1a", 0.1149, 0.8, 0.386], ["P", "1a", 0.3046, 0.6033, 0.9026], ["P", "1a", 0.4036, 0.1078, 0.8052], ["P", "1a", 0.6013, 0.9123, 0.3121], ["P", "1a", 0.8096, 0.3971, 0.1054], ["P", "1a", 0.907, 0.306, 0.6006], ["O", "1a", 0.0401, 0.8338, 0.2398], ["O", "1a", 0.1053, 0.7588, 0.9201], ["O", "1a", 0.1063, 0.2985, 0.442], ["O", "1a", 0.1852, 0.9589, 0.3367], ["O", "1a", 0.2507, 0.0298, 0.8539], ["O", "1a", 0.2743, 0.6005, 0.4036], ["O", "1a", 0.2982, 0.4447, 0.1007], ["O", "1a", 0.35, 0.5352, 0.7474], ["O", "1a", 0.3679, 0.1773, 0.9556], ["O", "1a", 0.4146, 0.2642, 0.605], ["O", "1a", 0.4395, 0.1098, 0.2988], ["O", "1a", 0.4598, 0.6781, 0.8609], ["O", "1a", 0.5338, 0.7485, 0.3696], ["O", "1a", 0.6084, 0.4099, 0.2616], ["O", "1a", 0.6093, 0.9516, 0.7877], ["O", "1a", 0.6693, 0.8859, 0.4626], ["O", "1a", 0.7493, 0.3492, 0.5326], ["O", "1a", 0.7556, 0.9287, 0.1167], ["O", "1a", 0.7949, 0.5999, 0.9462], ["O", "1a", 0.8558, 0.2457, 0.0314], ["O", "1a", 0.8655, 0.4611, 0.6706], ["O", "1a", 0.9222, 0.1095, 0.7597], ["O", "1a", 0.9616, 0.7839, 0.5872], ["O", "1a", 0.9638, 0.3614, 0.1739]], "relaxed_in": "r²SCAN+U (U = 2.5 eV on Fe and 1 eV on Cr)", "starting_structure": "a calculated one from the Materials Project"}, "ground_state": {"method": "r²SCAN+U", "program": "dft", "energy_above_hull_meV_per_atom": 71, "magnetic_order": "ferrimagnetic", "kind_of_order_is_decided_in_this_method": false}, "notes_on_the_results": {"notes": ["At Sn the calculation gives a contact hyperfine field of +8.6 T, counted as positive along the crystal's net spin moment.", "By Löwdin's projections, Sn's valence shell holds 0.74 s and 1.39 p electrons, of which the p orbital along the axis of Vzz holds 0.46 electrons, and the two across it 0.47 each on average. These counts move charge from anions to cations, so they compare only between sites with like neighbours, and to about 0.03 electron. In our tests an imbalance of under 0.2 electron followed the gradient poorly. In a few test crystals an s electron was worth about +3.6 mm/s of shift, and a p electron −0.4.", "The remaining notes are on the crystal's structure and ground state.", "The crystal's relaxation began in space group R3 with 36 atoms in the primitive cell, and didn't keep that symmetry.", "The magnetic order is undecided, since the lowest states are too close to rank with confidence.", "The electrons with a U may settle in several states, and this is the lowest that a search found in this cell.", "The ground state's Fermi level lies less than 0.1 eV above a gap of about 1.4 eV, with 1 electron between them for every 36 atoms.", "The crystal comes out as a metal with its U, which suits insulators: a U favours moments, and an order of charges or orbitals that would open a gap can be missed."]}, "run_times": {"this_property": ["r²SCAN single point, 3 runs (36 atoms, spin-polarised): from 76 s (3×3×3 k-mesh) to 9.3 min (6×6×6 k-mesh) on 16 vCPUs (AMD EPYC), summing to 19 min.", "r²SCAN single point with electric field gradients, 2 runs (36 atoms, spin-polarised): 4.0 min (5×5×5 k-mesh) and 8.6 min (6×6×6 k-mesh) on 16 vCPUs (AMD EPYC).", "Together these used 8.4 vCPU-hours."]}}